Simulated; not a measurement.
{"material": "amorphous Sc₂Ti₂O₇ on AlGaAs₂", "family": "amorphous insulators on silicon, germanium and other cubic channels", "design": {"channel": "AlGaAs2", "host": "Ti", "guest": "Sc", "share": 0.5, "nitrogen": 0}, "what": "one periodic stack of amorphous Sc₂Ti₂O₇ and AlGaAs₂(001), with two interfaces", "formula": "Al24Ga24Sc24Ti24As40O96", "method": "A stack is periodic, with two abrupt interfaces on AlGaAs₂(001), and has no native oxide, interlayer, hydrogen or fixed charge. Both of the channel's faces end in Al and Ga. The insulator has just enough extra anions to take the electrons of the faces' cut bonds. The channel is an unstrained, ordered cell of eight atoms, and not a random alloy. The insulator was melted and quenched between the faces by the learned potential PET-MAD, with every mass set to 25 u, under restraints that keep the channel whole, its back bonds free of anions, the anions apart and the film unpolarised. Then r²SCAN relaxed it for up to about eight steps at one k-point, with the channel's inner planes held, and lined up the two sides by the potentials at their atoms. The insulator's edges are medians over 6 cells of the glass alone, which PET-MAD quenched and r²SCAN relaxed. They are from PBE0 with 1/ε∞ of exact exchange, in one snapshot of PET-MAD's zero-point and 300 K vibrations. The channel's edges are HSE06's at r²SCAN's lattice, with the valence edge raised as spin–orbit coupling raises r²SCAN's. The code is our DFT code, but for the channel's lattice and spin–orbit shift and the glass's ε∞, which are VASP's.", "check_against_measurements": {"summary": "This method failed its check, against internal photoemission from one group on 12 channels and photoemission from seven groups on silicon. Between channels, a change in the insulator's conduction edge over the channel's valence edge was 0.68 eV off (root mean square), where 0.5 was allowed and predicting no change gives 0.70. A change of insulator was 0.69 eV off for electrons, against 0.64, and 0.87 for holes, against 0.92. Without silica, both were about twice as far off as predicting no change. Against internal photoemission, the conduction edges of insulators other than silica lay 0.5 eV too low on silicon, on average, and 0.5 eV too high on germanium. Barriers for holes were 0.7 eV too high on average, and Al₂O₃'s and HfO₂'s on silicon 0.9 to 2.3 eV too high. Nine of the alloy channels weren't compared, SiGe among them. The channel's gap, which the barrier for electrons subtracts, is unchecked, as are the density, the permittivity and the bonds.", "properties": {}}, "caveats": ["The potential feels no long-range field, and it sets where the ions near the interface end up, and so the interface's dipole. Melting eight pairs again in r²SCAN moved their mean barriers by up to 0.7 eV, and the standard errors leave that out.", "A stack has a gap if r²SCAN gives it over 0.3 eV at its one k-point. The others are averaged in, and the mean is unsound if they are the majority.", "By our own rule, a cell is partly crystallised if its cations' strongest Bragg peak is over half a perfect crystal's. Glassy ones have 0.15 to 0.4 of it, and some lie between.", "The hybrid's gaps of these glasses can miss those of real films by about 2 eV either way. Silica's is 9.9 eV against a measured 8.9 (Afanas'ev and Stesmans, 2000)."], "this_stack": {"electron_barrier_ev": 0.14, "hole_barrier_ev": 3.213, "r2scan_gap_at_one_k_point_ev": 1.216}, "mean_of_all_stacks": {"electron_barrier_ev": 0.323, "hole_barrier_ev": 3.029, "percent_with_a_gap": 100.0}, "partly_crystallised": false, "strongest_bragg_peak_of_the_cations": 0.172, "mean_atom_of_the_channel_faces": {"bonds_to_insulator_anions": 2.0, "bonds_to_insulator_cations": 0.188, "bonds_along_the_face": 0.0, "share_with_under_four_bonds": 0.0}, "largest_force_left_ev_angstrom": 0.222, "quench_ps": 14.1, "structure_from_learned_potential": {"lattice_angstrom": [[11.347, 0.0, 0.0], [0.0, 11.347, 0.0], [0.0, 0.0, 32.023]], "sites_fractional": [["Al", 0.9726, 0.9797, 0.4442], ["Ga", 0.2669, 0.2552, 0.4444], ["Al", 0.9678, 0.4906, 0.4515], ["Ga", 0.2608, 0.7833, 0.4401], ["Al", 0.4814, 0.9635, 0.4484], ["Ga", 0.7617, 0.2827, 0.4456], ["Al", 0.4681, 0.4684, 0.443], ["Ga", 0.7711, 0.7575, 0.4433], ["As", 0.1137, 0.3711, 0.4057], ["As", 0.3849, 0.1183, 0.4015], ["As", 0.1206, 0.8887, 0.3969], ["As", 0.3684, 0.6253, 0.4017], ["As", 0.6187, 0.3766, 0.3983], ["As", 0.8701, 0.1315, 0.403], ["As", 0.6215, 0.8642, 0.4009], ["As", 0.8848, 0.6256, 0.398], ["Al", 0.9995, 0.2492, 0.3567], ["Ga", 0.2538, 0.0077, 0.3544], ["Al", 0.0035, 0.752, 0.3538], ["Ga", 0.2411, 0.4975, 0.3578], ["Al", 0.4997, 0.2457, 0.3546], ["Ga", 0.744, 0.9998, 0.3574], ["Al", 0.4975, 0.7445, 0.3554], ["Ga", 0.7506, 0.5037, 0.3551], ["As", 0.1246, 0.125, 0.3101], ["As", 0.3754, 0.375, 0.3101], ["As", 0.1246, 0.625, 0.3101], ["As", 0.3754, 0.875, 0.3101], ["As", 0.6246, 0.125, 0.3101], ["As", 0.8754, 0.375, 0.3101], ["As", 0.6246, 0.625, 0.3101], ["As", 0.8754, 0.875, 0.3101], ["Al", 0.0, 0.0, 0.2658], ["Ga", 0.25, 0.25, 0.2658], ["Al", 0.0, 0.5, 0.2658], ["Ga", 0.25, 0.75, 0.2658], ["Al", 0.5, 0.0, 0.2658], ["Ga", 0.75, 0.25, 0.2658], ["Al", 0.5, 0.5, 0.2658], ["Ga", 0.75, 0.75, 0.2658], ["As", 0.1246, 0.375, 0.2215], ["As", 0.3754, 0.125, 0.2215], ["As", 0.1246, 0.875, 0.2215], ["As", 0.3754, 0.625, 0.2215], ["As", 0.6246, 0.375, 0.2215], ["As", 0.8754, 0.125, 0.2215], ["As", 0.6246, 0.875, 0.2215], ["As", 0.8754, 0.625, 0.2215], ["Al", 0.0, 0.25, 0.1772], ["Ga", 0.25, 0.0, 0.1772], ["Al", 0.0, 0.75, 0.1772], ["Ga", 0.25, 0.5, 0.1772], ["Al", 0.5, 0.25, 0.1772], ["Ga", 0.75, 0.0, 0.1772], ["Al", 0.5, 0.75, 0.1772], ["Ga", 0.75, 0.5, 0.1772], ["As", 0.1246, 0.125, 0.1329], ["As", 0.3754, 0.375, 0.1329], ["As", 0.1246, 0.625, 0.1329], ["As", 0.3754, 0.875, 0.1329], ["As", 0.6246, 0.125, 0.1329], ["As", 0.8754, 0.375, 0.1329], ["As", 0.6246, 0.625, 0.1329], ["As", 0.8754, 0.875, 0.1329], ["Al", 0.995, 0.0077, 0.0866], ["Ga", 0.246, 0.2547, 0.0894], ["Al", 0.9958, 0.5082, 0.0869], ["Ga", 0.2483, 0.7526, 0.0852], ["Al", 0.4993, 0.0012, 0.0867], ["Ga", 0.7484, 0.2518, 0.0859], ["Al", 0.4997, 0.5002, 0.0887], ["Ga", 0.7473, 0.7573, 0.0877], ["As", 0.1227, 0.3811, 0.0443], ["As", 0.373, 0.1349, 0.0459], ["As", 0.1238, 0.8931, 0.0405], ["As", 0.3769, 0.6184, 0.0434], ["As", 0.6268, 0.3851, 0.0409], ["As", 0.8732, 0.1347, 0.0385], ["As", 0.6288, 0.8823, 0.0408], ["As", 0.8785, 0.6449, 0.0417], ["Al", 0.0088, 0.2613, 0.9957], ["Ga", 0.2179, 0.0555, 0.9989], ["Al", 0.9816, 0.7945, 0.9945], ["Ga", 0.2767, 0.4671, 0.9994], ["Al", 0.485, 0.2688, 0.0001], ["Ga", 0.7697, 0.9899, 0.9919], ["Al", 0.5103, 0.7384, 0.0002], ["Ga", 0.7298, 0.5427, 0.0003], ["O", 0.4154, 0.5903, 0.727], ["O", 0.0699, 0.7262, 0.9582], ["O", 0.5354, 0.1894, 0.9564], ["Ti", 0.3431, 0.2803, 0.6839], ["Ti", 0.1435, 0.0828, 0.5262], ["O", 0.8695, 0.8784, 0.465], ["O", 0.203, 0.2573, 0.8933], ["O", 0.8115, 0.8977, 0.7284], ["O", 0.4863, 0.2449, 0.7071], ["Ti", 0.0793, 0.8483, 0.5947], ["O", 0.0423, 0.5589, 0.4925], ["O", 0.8362, 0.42, 0.4678], ["O", 0.236, 0.4294, 0.5672], ["O", 0.3042, 0.0488, 0.9496], ["O", 0.0512, 0.8291, 0.7281], ["O", 0.0677, 0.2056, 0.6422], ["O", 0.3664, 0.134, 0.7821], ["Sc", 0.3605, 0.8999, 0.924], ["Sc", 0.8656, 0.9212, 0.9], ["O", 0.9786, 0.3943, 0.7083], ["Ti", 0.5942, 0.111, 0.9121], ["Ti", 0.9455, 0.358, 0.6533], ["O", 0.2625, 0.9682, 0.8688], ["O", 0.1366, 0.0095, 0.7954], ["O", 0.8334, 0.4281, 0.7882], ["O", 0.6573, 0.7272, 0.8117], ["Sc", 0.8405, 0.0599, 0.6171], ["O", 0.4457, 0.1692, 0.8796], ["Ti", 0.5576, 0.4726, 0.6006], ["Sc", 0.3371, 0.2168, 0.9254], ["Ti", 0.6908, 0.3906, 0.7632], ["Ti", 0.3885, 0.7195, 0.8533], ["O", 0.888, 0.6788, 0.8045], ["Ti", 0.0901, 0.0757, 0.6721], ["O", 0.049, 0.1151, 0.7263], ["Ti", 0.109, 0.9552, 0.8528], ["Ti", 0.1655, 0.8709, 0.7654], ["O", 0.6814, 0.1958, 0.8718], ["O", 0.9346, 0.0052, 0.6696], ["O", 0.0144, 0.0255, 0.4955], ["O", 0.5904, 0.5685, 0.6485], ["O", 0.7628, 0.9829, 0.8483], ["O", 0.5523, 0.1133, 0.568], ["Ti", 0.7141, 0.1215, 0.8244], ["Ti", 0.1535, 0.6415, 0.923], ["Sc", 0.7021, 0.5184, 0.505], ["O", 0.5302, 0.5134, 0.4901], ["Ti", 0.5108, 0.134, 0.7565], ["O", 0.2668, 0.3564, 0.7273], ["O", 0.7697, 0.7627, 0.6633], ["O", 0.0715, 0.4208, 0.6231], ["O", 0.1595, 0.7841, 0.4869], ["Sc", 0.6465, 0.9125, 0.6962], ["O", 0.524, 0.7094, 0.8853], ["O", 0.0212, 0.7794, 0.6441], ["Sc", 0.2722, 0.5717, 0.6066], ["Ti", 0.5295, 0.9642, 0.6078], ["O", 0.3082, 0.2518, 0.6219], ["O", 0.1044, 0.1565, 0.9732], ["O", 0.2001, 0.7273, 0.5815], ["Ti", 0.655, 0.1035, 0.5224], ["O", 0.3031, 0.6687, 0.6601], ["O", 0.5006, 0.007, 0.7215], ["O", 0.7267, 0.0363, 0.9372], ["O", 0.3977, 0.6108, 0.8158], ["O", 0.0119, 0.0523, 0.8828], ["O", 0.0105, 0.8324, 0.8665], ["O", 0.3327, 0.4436, 0.6592], ["O", 0.1732, 0.7729, 0.8083], ["Sc", 0.5175, 0.6798, 0.7743], ["Sc", 0.1693, 0.7735, 0.6814], ["O", 0.9795, 0.9758, 0.5852], ["O", 0.4652, 0.875, 0.567], ["O", 0.5746, 0.0476, 0.805], ["O", 0.777, 0.0246, 0.5492], ["O", 0.4329, 0.5656, 0.5833], ["Sc", 0.0514, 0.2134, 0.9088], ["O", 0.7116, 0.1095, 0.713], ["O", 0.8526, 0.1696, 0.7923], ["Sc", 0.755, 0.5756, 0.6749], ["O", 0.2689, 0.7345, 0.8957], ["O", 0.8876, 0.8912, 0.9673], ["O", 0.3746, 0.8703, 0.4716], ["O", 0.2616, 0.1355, 0.6975], ["O", 0.6236, 0.253, 0.7804], ["O", 0.1075, 0.2092, 0.5587], ["O", 0.8922, 0.6398, 0.7143], ["Sc", 0.04, 0.6673, 0.8315], ["O", 0.6143, 0.6461, 0.9758], ["O", 0.3561, 0.3806, 0.4666], ["Ti", 0.1239, 0.6673, 0.5213], ["Sc", 0.8718, 0.0631, 0.7312], ["Ti", 0.7586, 0.6003, 0.8143], ["Sc", 0.3255, 0.8243, 0.5354], ["Ti", 0.0079, 0.5343, 0.7365], ["O", 0.058, 0.5279, 0.7881], ["O", 0.8465, 0.4741, 0.64], ["O", 0.4174, 0.8202, 0.9705], ["O", 0.7875, 0.5243, 0.9467], ["O", 0.5796, 0.7575, 0.7209], ["O", 0.7421, 0.6746, 0.4906], ["O", 0.2318, 0.1507, 0.4879], ["O", 0.0007, 0.7726, 0.5503], ["Ti", 0.8972, 0.7992, 0.6926], ["Sc", 0.6221, 0.8537, 0.8544], ["O", 0.7466, 0.7919, 0.8966], ["O", 0.4342, 0.0747, 0.6324], ["O", 0.2052, 0.9508, 0.5535], ["O", 0.2217, 0.5275, 0.9503], ["O", 0.5166, 0.9659, 0.8929], ["Ti", 0.9411, 0.306, 0.8094], ["Sc", 0.6751, 0.6433, 0.9141], ["O", 0.4462, 0.8451, 0.8223], ["O", 0.1412, 0.5969, 0.7103], ["O", 0.1861, 0.9435, 0.6515], ["O", 0.0847, 0.2737, 0.7939], ["O", 0.038, 0.5731, 0.8872], ["Sc", 0.3597, 0.9812, 0.6817], ["Sc", 0.374, 0.4713, 0.5252], ["Ti", 0.1655, 0.3094, 0.5976], ["O", 0.4652, 0.3461, 0.5609], ["O", 0.3676, 0.344, 0.9758], ["Sc", 0.9034, 0.4589, 0.907], ["O", 0.7093, 0.3996, 0.707], ["O", 0.5769, 0.0209, 0.485], ["O", 0.9411, 0.3188, 0.8651], ["O", 0.7013, 0.2352, 0.4966], ["Sc", 0.9025, 0.9125, 0.5282], ["O", 0.2868, 0.6279, 0.5191], ["Sc", 0.191, 0.1782, 0.7606], ["Ti", 0.2878, 0.5185, 0.7072], ["Ti", 0.4628, 0.227, 0.5972], ["O", 0.9646, 0.3323, 0.949], ["Sc", 0.4108, 0.0394, 0.8398], ["O", 0.6818, 0.9887, 0.6329], ["Sc", 0.6718, 0.2478, 0.6769], ["O", 0.7652, 0.5438, 0.8671], ["O", 0.5631, 0.3114, 0.6301], ["O", 0.6731, 0.4949, 0.5665], ["Sc", 0.4811, 0.6891, 0.6755], ["O", 0.2815, 0.8617, 0.725], ["O", 0.4885, 0.8631, 0.6541], ["O", 0.6291, 0.5309, 0.7769], ["O", 0.8261, 0.2283, 0.6424]]}, "structure_after_r2scan": {"lattice_angstrom": [[11.347, 0.0, 0.0], [0.0, 11.347, 0.0], [0.0, 0.0, 32.023]], "sites_fractional": [["Al", 0.9743, 0.9723, 0.4457], ["Ga", 0.2612, 0.2635, 0.4373], ["Al", 0.9611, 0.4881, 0.4479], ["Ga", 0.2677, 0.7818, 0.4382], ["Al", 0.4892, 0.9654, 0.4466], ["Ga", 0.7636, 0.2728, 0.4477], ["Al", 0.4705, 0.4667, 0.4432], ["Ga", 0.7689, 0.7525, 0.444], ["As", 0.1109, 0.3779, 0.4018], ["As", 0.384, 0.1187, 0.4014], ["As", 0.1211, 0.8842, 0.3975], ["As", 0.3728, 0.6233, 0.4014], ["As", 0.6218, 0.3717, 0.3998], ["As", 0.8743, 0.1274, 0.4042], ["As", 0.6264, 0.8645, 0.4003], ["As", 0.8785, 0.6248, 0.3968], ["Al", 0.9985, 0.2478, 0.3557], ["Ga", 0.2531, 0.0059, 0.3543], ["Al", 0.0023, 0.7501, 0.3537], ["Ga", 0.2431, 0.4997, 0.3561], ["Al", 0.5003, 0.2457, 0.3547], ["Ga", 0.7471, 0.0, 0.3567], ["Al", 0.4997, 0.7459, 0.355], ["Ga", 0.748, 0.5007, 0.3547], ["As", 0.1246, 0.125, 0.3101], ["As", 0.3754, 0.375, 0.3101], ["As", 0.1246, 0.625, 0.3101], ["As", 0.3754, 0.875, 0.3101], ["As", 0.6246, 0.125, 0.3101], ["As", 0.8754, 0.375, 0.3101], ["As", 0.6246, 0.625, 0.3101], ["As", 0.8754, 0.875, 0.3101], ["Al", 0.0, 0.0, 0.2658], ["Ga", 0.25, 0.25, 0.2658], ["Al", 0.0, 0.5, 0.2658], ["Ga", 0.25, 0.75, 0.2658], ["Al", 0.5, 0.0, 0.2658], ["Ga", 0.75, 0.25, 0.2658], ["Al", 0.5, 0.5, 0.2658], ["Ga", 0.75, 0.75, 0.2658], ["As", 0.1246, 0.375, 0.2215], ["As", 0.3754, 0.125, 0.2215], ["As", 0.1246, 0.875, 0.2215], ["As", 0.3754, 0.625, 0.2215], ["As", 0.6246, 0.375, 0.2215], ["As", 0.8754, 0.125, 0.2215], ["As", 0.6246, 0.875, 0.2215], ["As", 0.8754, 0.625, 0.2215], ["Al", 0.0, 0.25, 0.1772], ["Ga", 0.25, 0.0, 0.1772], ["Al", 0.0, 0.75, 0.1772], ["Ga", 0.25, 0.5, 0.1772], ["Al", 0.5, 0.25, 0.1772], ["Ga", 0.75, 0.0, 0.1772], ["Al", 0.5, 0.75, 0.1772], ["Ga", 0.75, 0.5, 0.1772], ["As", 0.1246, 0.125, 0.1329], ["As", 0.3754, 0.375, 0.1329], ["As", 0.1246, 0.625, 0.1329], ["As", 0.3754, 0.875, 0.1329], ["As", 0.6246, 0.125, 0.1329], ["As", 0.8754, 0.375, 0.1329], ["As", 0.6246, 0.625, 0.1329], ["As", 0.8754, 0.875, 0.1329], ["Al", 0.9981, 0.0029, 0.0868], ["Ga", 0.2493, 0.2504, 0.0899], ["Al", 0.0006, 0.5025, 0.0873], ["Ga", 0.2515, 0.7475, 0.086], ["Al", 0.5018, 0.9975, 0.0873], ["Ga", 0.7504, 0.2482, 0.0869], ["Al", 0.5023, 0.4962, 0.0887], ["Ga", 0.7507, 0.7529, 0.0883], ["As", 0.1238, 0.3711, 0.0442], ["As", 0.3751, 0.1283, 0.0462], ["As", 0.1273, 0.8835, 0.0416], ["As", 0.3765, 0.6105, 0.0434], ["As", 0.6278, 0.3759, 0.0414], ["As", 0.8717, 0.1262, 0.0395], ["As", 0.6279, 0.8736, 0.0415], ["As", 0.8828, 0.6376, 0.043], ["Al", 0.0113, 0.2439, 0.997], ["Ga", 0.2222, 0.0422, 0.0002], ["Al", 0.9853, 0.7835, 0.996], ["Ga", 0.2801, 0.4541, 0.0003], ["Al", 0.4884, 0.2577, 0.9997], ["Ga", 0.7685, 0.9784, 0.994], ["Al", 0.5161, 0.7247, 0.0013], ["Ga", 0.7368, 0.5298, 0.0031], ["O", 0.4052, 0.5448, 0.7287], ["O", 0.07, 0.7193, 0.9575], ["O", 0.5367, 0.1749, 0.9558], ["Ti", 0.3409, 0.2224, 0.6861], ["Ti", 0.1462, 0.0957, 0.5219], ["O", 0.8731, 0.8682, 0.4662], ["O", 0.2036, 0.2356, 0.8961], ["O", 0.8082, 0.8532, 0.7291], ["O", 0.4856, 0.1914, 0.7069], ["Ti", 0.0753, 0.8104, 0.6019], ["O", 0.0359, 0.5679, 0.4858], ["O", 0.8358, 0.4135, 0.4684], ["O", 0.248, 0.3981, 0.5774], ["O", 0.3086, 0.0323, 0.9509], ["O", 0.0486, 0.7798, 0.7289], ["O", 0.0678, 0.1625, 0.6467], ["O", 0.3713, 0.0822, 0.7822], ["Sc", 0.3612, 0.8818, 0.9251], ["Sc", 0.8555, 0.9086, 0.9048], ["O", 0.9708, 0.3459, 0.712], ["Ti", 0.5908, 0.0893, 0.9116], ["Ti", 0.9388, 0.311, 0.6557], ["O", 0.2609, 0.9454, 0.8708], ["O", 0.1423, 0.9552, 0.7962], ["O", 0.8213, 0.3946, 0.7918], ["O", 0.6534, 0.6893, 0.8115], ["Sc", 0.8402, 0.019, 0.6186], ["O", 0.4461, 0.1392, 0.88], ["Ti", 0.5611, 0.4322, 0.5983], ["Sc", 0.3417, 0.1988, 0.9262], ["Ti", 0.6849, 0.3471, 0.7665], ["Ti", 0.397, 0.6831, 0.8576], ["O", 0.8875, 0.6359, 0.804], ["Ti", 0.0893, 0.0294, 0.6743], ["O", 0.047, 0.0666, 0.7287], ["Ti", 0.1074, 0.9294, 0.8551], ["Ti", 0.1663, 0.8156, 0.7657], ["O", 0.682, 0.1678, 0.8712], ["O", 0.9325, 0.9601, 0.6714], ["O", 0.0234, 0.0059, 0.4975], ["O", 0.5853, 0.5211, 0.6487], ["O", 0.7664, 0.955, 0.8491], ["O", 0.5671, 0.0805, 0.572], ["Ti", 0.7182, 0.0932, 0.8242], ["Ti", 0.1501, 0.6259, 0.9237], ["Sc", 0.7021, 0.5084, 0.505], ["O", 0.5281, 0.496, 0.4927], ["Ti", 0.5165, 0.0791, 0.7571], ["O", 0.2656, 0.2891, 0.7352], ["O", 0.7671, 0.7151, 0.6653], ["O", 0.0621, 0.3802, 0.6287], ["O", 0.1877, 0.775, 0.4901], ["Sc", 0.6435, 0.8537, 0.6954], ["O", 0.5339, 0.6759, 0.8874], ["O", 0.0184, 0.723, 0.6463], ["Sc", 0.2806, 0.5706, 0.5941], ["Ti", 0.5359, 0.9229, 0.6085], ["O", 0.3109, 0.2076, 0.6257], ["O", 0.1055, 0.1378, 0.9748], ["O", 0.2125, 0.7477, 0.577], ["Ti", 0.6666, 0.0826, 0.5246], ["O", 0.3004, 0.6374, 0.6524], ["O", 0.5019, 0.9528, 0.7214], ["O", 0.7274, 0.0159, 0.9378], ["O", 0.4005, 0.5749, 0.8191], ["O", 0.0074, 0.0211, 0.8863], ["O", 0.0313, 0.7941, 0.8628], ["O", 0.328, 0.3887, 0.6698], ["O", 0.1738, 0.6959, 0.7998], ["Sc", 0.5136, 0.6285, 0.7749], ["Sc", 0.1687, 0.7143, 0.6834], ["O", 0.9897, 0.9416, 0.5885], ["O", 0.4743, 0.8474, 0.5653], ["O", 0.5812, 0.0028, 0.8057], ["O", 0.788, 0.9982, 0.5514], ["O", 0.4439, 0.5313, 0.5794], ["Sc", 0.0526, 0.1875, 0.9104], ["O", 0.7082, 0.0742, 0.7173], ["O", 0.8524, 0.1482, 0.7936], ["Sc", 0.7471, 0.5293, 0.6768], ["O", 0.2739, 0.7094, 0.8971], ["O", 0.8867, 0.8793, 0.9705], ["O", 0.3819, 0.8713, 0.4678], ["O", 0.2598, 0.0767, 0.6988], ["O", 0.6143, 0.2104, 0.7823], ["O", 0.1, 0.1991, 0.5622], ["O", 0.8887, 0.5914, 0.7161], ["Sc", 0.038, 0.6239, 0.8316], ["O", 0.6227, 0.6327, 0.9783], ["O", 0.3572, 0.3756, 0.4638], ["Ti", 0.1203, 0.6586, 0.5194], ["Sc", 0.8684, 0.0213, 0.7314], ["Ti", 0.7553, 0.5606, 0.8156], ["Sc", 0.327, 0.8491, 0.5312], ["Ti", 0.0016, 0.4837, 0.7381], ["O", 0.039, 0.4542, 0.7914], ["O", 0.8362, 0.4244, 0.6429], ["O", 0.424, 0.8018, 0.97], ["O", 0.796, 0.5044, 0.9497], ["O", 0.5762, 0.7015, 0.7199], ["O", 0.7367, 0.6659, 0.4905], ["O", 0.1988, 0.1839, 0.4818], ["O", 0.0004, 0.7415, 0.5519], ["Ti", 0.8948, 0.7515, 0.6954], ["Sc", 0.6259, 0.8238, 0.8539], ["O", 0.7512, 0.769, 0.8976], ["O", 0.4358, 0.0285, 0.6331], ["O", 0.2601, 0.0011, 0.5423], ["O", 0.2149, 0.5149, 0.9528], ["O", 0.5219, 0.939, 0.8939], ["Ti", 0.9547, 0.2834, 0.8102], ["Sc", 0.6834, 0.6201, 0.9171], ["O", 0.4422, 0.8151, 0.8285], ["O", 0.1436, 0.5393, 0.7142], ["O", 0.1774, 0.8917, 0.6517], ["O", 0.091, 0.2148, 0.8], ["O", 0.0383, 0.5461, 0.8891], ["Sc", 0.3598, 0.9267, 0.6807], ["Sc", 0.3754, 0.4317, 0.5253], ["Ti", 0.1679, 0.2825, 0.6034], ["O", 0.4634, 0.3051, 0.5605], ["O", 0.3716, 0.3335, 0.9753], ["Sc", 0.9045, 0.4323, 0.9087], ["O", 0.7023, 0.3578, 0.7103], ["O", 0.5814, 0.01, 0.4868], ["O", 0.9466, 0.2933, 0.8655], ["O", 0.7145, 0.2142, 0.4993], ["Sc", 0.9147, 0.8901, 0.5291], ["O", 0.2548, 0.5702, 0.529], ["Sc", 0.1915, 0.1242, 0.7631], ["Ti", 0.2829, 0.4484, 0.718], ["Ti", 0.463, 0.1858, 0.598], ["O", 0.965, 0.3076, 0.9494], ["Sc", 0.4122, 0.0042, 0.8409], ["O", 0.687, 0.9426, 0.6356], ["Sc", 0.6662, 0.2068, 0.6788], ["O", 0.7656, 0.5152, 0.8694], ["O", 0.5628, 0.2728, 0.63], ["O", 0.6788, 0.4604, 0.5659], ["Sc", 0.4703, 0.636, 0.6751], ["O", 0.2804, 0.8077, 0.7243], ["O", 0.4922, 0.8143, 0.6533], ["O", 0.6189, 0.4851, 0.7809], ["O", 0.8222, 0.1816, 0.6456]]}, "definitions": "The barrier for holes is the channel's valence edge less the insulator's, and that for electrons is the insulator's conduction edge less the channel's. By our own rule, the glass's valence edge passes over one filled level for every 20 anions, which in oxides usually puts it 0.2 to 0.7 eV under the highest, and with nitrogen can put it further. Its conduction edge passes over up to as many empty levels that are spread over fewer than ten atoms.", "run_times": ["r²SCAN and HSE06 on the channel's crystal in our DFT code (8 atoms): 41 s on 16 vCPUs (AMD EPYC).", "melt, quench and vibrations of the glass with PET-MAD, 6 runs (110 atoms): 2,311 to 3,301 s each on 4 vCPUs (AMD EPYC).", "r²SCAN relaxation of the glass in our DFT code, 6 runs (110 atoms): 186 to 826 s each on 16 vCPUs (AMD EPYC, Intel Xeon).", "levels of the glass in our DFT code, once with HSE06 and twice with dielectric-dependent PBE0, 6 runs (110 atoms): 238 to 871 s each on 16 vCPUs (AMD EPYC, Intel Xeon).", "melt and quench of the insulator on the channel with PET-MAD, 10 runs (232 atoms): 546 to 1,466 s each on 16 vCPUs (AMD EPYC, Intel Xeon).", "r²SCAN relaxation of the stack in our DFT code, 10 runs (232 atoms): 196 to 830 s each on 16 vCPUs (AMD EPYC, Intel Xeon)."]}